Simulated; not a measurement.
{"series": "abstraction by a radical, as the crystal changes (reaction: H(g) + CH₃* → CH₄(g); face: (001)-2×1; cover of the other sites: H; other atom's group: H)", "what_changes": "the crystal", "about": "These values are gathered from the members' own records, and the series may have further members that aren't given here. A pair of members is compared in the methods that have both. The methods disagree on it if two put it in opposite orders, each by more than any stated margin, and it's otherwise too close to tell if one is within that margin. Signs are counted likewise. A percentage is null where the mean size is within the margin. Agreement between methods doesn't show that they're right.", "quantities": [{"quantity": "the barrier from the lowest earlier minimum on the surface to the saddle, in eV", "methods_and_checks": [{"for": ["3C-SiC, at a surface Si atom"], "about": "Plane-wave PAW DFT on slabs in the DFT code, with no zero-point terms. A learned potential proposed the structures, r²SCAN+rVV10 converged them, and any other method is a single point on those. This sort of step missed our check against measurements. Against 3 measured activation energies for an H atom to take hydrogen from silicon or diamond, with zero-point terms added and the lowest of our mechanisms for each, r²SCAN+rVV10 was off by 0.15 eV on average (131% of their mean size), and too low in each. Most of that error is diamond's, as silicon has almost no barrier. RPBE has no dispersion term, so can put a state that dispersion binds, as it does a large adsorbed molecule, far too high. The methods' agreement is therefore also counted without it."}, {"for": ["diamond, at a surface C atom"], "about": "Plane-wave PAW DFT on slabs in the DFT code, with no zero-point terms. A learned potential proposed the structures, r²SCAN+rVV10 converged them, and any other method is a single point on those. This sort of step missed our check against measurements. Against 3 measured activation energies for an H atom to take hydrogen from silicon or diamond, with zero-point terms added and the lowest of our mechanisms for each, r²SCAN+rVV10 was off by 0.15 eV on average (131% of their mean size), and too low in each. Most of that error is diamond's, as silicon has almost no barrier. RPBE has no dispersion term, so can put a state that dispersion binds, as it does a large adsorbed molecule, far too high. The methods' agreement is therefore also counted without it. A value “on a cluster” is a hybrid's on the slab, corrected to the named method on a cluster that is cut from it, and so isn't independent of that hybrid's."}], "members": [{"member": "3C-SiC, at a surface Si atom", "note": "Its own record lists a doubt. It counts from the gas bound at another site. Its radical was aimed by rule.", "r²SCAN+rVV10": 1.34, "HSE06-D3(BJ)": 1.4, "rev-vdW-DF2": 1.27, "RPBE": 1.19}, {"member": "diamond, at a surface C atom", "note": "Its radical was aimed by rule.", "r²SCAN+rVV10": 1.13, "CCSD(T) on a cluster": 1.46, "HSE06-D3(BJ)": 1.32, "rev-vdW-DF2": 1.05, "RPBE": 1.1, "ωB97M-V": 1.46}], "agreement": {"margin": 0.03, "all methods but RPBE and CCSD(T) on a cluster": {"on_each_member's_sign": {"agree": 2, "disagree": 0}, "on_each_pair's_order": {"agree": 1, "disagree": 0}}, "all methods": {"on_each_member's_sign": {"agree": 2, "disagree": 0}, "on_each_pair's_order": {"agree": 1, "disagree": 0}}, "HSE06-D3(BJ) against r²SCAN+rVV10": {"on_each_member's_sign": {"agree": 2, "disagree": 0}, "on_each_pair's_order": {"agree": 1, "disagree": 0}, "mean_difference": 0.125, "mean_absolute_difference_as_percent_of_the_mean_size": 10.1, "mean_absolute_difference_in_changes_between_members_as_percent_of_their_mean_size": 61.9}, "rev-vdW-DF2 against r²SCAN+rVV10": {"on_each_member's_sign": {"agree": 2, "disagree": 0}, "on_each_pair's_order": {"agree": 1, "disagree": 0}, "mean_difference": -0.075, "mean_absolute_difference_as_percent_of_the_mean_size": 6.1, "mean_absolute_difference_in_changes_between_members_as_percent_of_their_mean_size": 4.8}, "RPBE against r²SCAN+rVV10": {"on_each_member's_sign": {"agree": 2, "disagree": 0}, "on_each_pair's_order": {"agree": 1, "disagree": 0}, "mean_difference": -0.09, "mean_absolute_difference_as_percent_of_the_mean_size": 7.3, "mean_absolute_difference_in_changes_between_members_as_percent_of_their_mean_size": 57.1}}}, {"quantity": "the largest rise on the whole way from the reactants to the products, any desorption included, in eV", "methods_and_checks": [{"for": ["3C-SiC, at a surface Si atom"], "about": "Plane-wave PAW DFT on slabs in the DFT code, with no zero-point terms. A learned potential proposed the structures, r²SCAN+rVV10 converged them, and any other method is a single point on those. This sort of step missed our check against measurements. Against 3 measured activation energies for an H atom to take hydrogen from silicon or diamond, with zero-point terms added and the lowest of our mechanisms for each, r²SCAN+rVV10 was off by 0.15 eV on average (131% of their mean size), and too low in each. Most of that error is diamond's, as silicon has almost no barrier. RPBE has no dispersion term, so can put a state that dispersion binds, as it does a large adsorbed molecule, far too high. The methods' agreement is therefore also counted without it."}, {"for": ["diamond, at a surface C atom"], "about": "Plane-wave PAW DFT on slabs in the DFT code, with no zero-point terms. A learned potential proposed the structures, r²SCAN+rVV10 converged them, and any other method is a single point on those. This sort of step missed our check against measurements. Against 3 measured activation energies for an H atom to take hydrogen from silicon or diamond, with zero-point terms added and the lowest of our mechanisms for each, r²SCAN+rVV10 was off by 0.15 eV on average (131% of their mean size), and too low in each. Most of that error is diamond's, as silicon has almost no barrier. RPBE has no dispersion term, so can put a state that dispersion binds, as it does a large adsorbed molecule, far too high. The methods' agreement is therefore also counted without it. A value “on a cluster” is a hybrid's on the slab, corrected to the named method on a cluster that is cut from it, and so isn't independent of that hybrid's."}], "members": [{"member": "3C-SiC, at a surface Si atom", "note": "Its own record lists a doubt. It counts from the gas bound at another site. Its radical was aimed by rule.", "r²SCAN+rVV10": 1.34, "HSE06-D3(BJ)": 1.4, "rev-vdW-DF2": 1.27, "RPBE": 1.19}, {"member": "diamond, at a surface C atom", "note": "Its radical was aimed by rule.", "r²SCAN+rVV10": 1.13, "CCSD(T) on a cluster": 1.46, "HSE06-D3(BJ)": 1.32, "rev-vdW-DF2": 1.05, "RPBE": 1.15, "ωB97M-V": 1.49}], "agreement": {"margin": 0.03, "all methods but RPBE and CCSD(T) on a cluster": {"on_each_member's_sign": {"agree": 2, "disagree": 0}, "on_each_pair's_order": {"agree": 1, "disagree": 0}}, "all methods": {"on_each_member's_sign": {"agree": 2, "disagree": 0}, "on_each_pair's_order": {"agree": 1, "disagree": 0}}, "HSE06-D3(BJ) against r²SCAN+rVV10": {"on_each_member's_sign": {"agree": 2, "disagree": 0}, "on_each_pair's_order": {"agree": 1, "disagree": 0}, "mean_difference": 0.125, "mean_absolute_difference_as_percent_of_the_mean_size": 10.1, "mean_absolute_difference_in_changes_between_members_as_percent_of_their_mean_size": 61.9}, "rev-vdW-DF2 against r²SCAN+rVV10": {"on_each_member's_sign": {"agree": 2, "disagree": 0}, "on_each_pair's_order": {"agree": 1, "disagree": 0}, "mean_difference": -0.075, "mean_absolute_difference_as_percent_of_the_mean_size": 6.1, "mean_absolute_difference_in_changes_between_members_as_percent_of_their_mean_size": 4.8}, "RPBE against r²SCAN+rVV10": {"on_each_member's_sign": {"agree": 2, "disagree": 0}, "on_each_pair's_order": {"agree": 1, "disagree": 0}, "mean_difference": -0.065, "mean_absolute_difference_as_percent_of_the_mean_size": 6.9, "mean_absolute_difference_in_changes_between_members_as_percent_of_their_mean_size": 81.0}}}, {"quantity": "the saddle's energy from the gas, in eV", "methods_and_checks": [{"for": ["3C-SiC, at a surface Si atom"], "about": "Plane-wave PAW DFT on slabs in the DFT code, with no zero-point terms. A learned potential proposed the structures, r²SCAN+rVV10 converged them, and any other method is a single point on those. This sort of step missed our check against measurements. Against 3 measured activation energies for an H atom to take hydrogen from silicon or diamond, with zero-point terms added and the lowest of our mechanisms for each, r²SCAN+rVV10 was off by 0.15 eV on average (131% of their mean size), and too low in each. Most of that error is diamond's, as silicon has almost no barrier. RPBE has no dispersion term, so can put a state that dispersion binds, as it does a large adsorbed molecule, far too high. The methods' agreement is therefore also counted without it."}, {"for": ["diamond, at a surface C atom"], "about": "Plane-wave PAW DFT on slabs in the DFT code, with no zero-point terms. A learned potential proposed the structures, r²SCAN+rVV10 converged them, and any other method is a single point on those. This sort of step missed our check against measurements. Against 3 measured activation energies for an H atom to take hydrogen from silicon or diamond, with zero-point terms added and the lowest of our mechanisms for each, r²SCAN+rVV10 was off by 0.15 eV on average (131% of their mean size), and too low in each. Most of that error is diamond's, as silicon has almost no barrier. RPBE has no dispersion term, so can put a state that dispersion binds, as it does a large adsorbed molecule, far too high. The methods' agreement is therefore also counted without it. A value “on a cluster” is a hybrid's on the slab, corrected to the named method on a cluster that is cut from it, and so isn't independent of that hybrid's."}], "members": [{"member": "3C-SiC, at a surface Si atom", "note": "Its own record lists a doubt. Its radical was aimed by rule.", "r²SCAN+rVV10": 0.66, "HSE06-D3(BJ)": 0.82, "rev-vdW-DF2": 0.54, "RPBE": 0.68}, {"member": "diamond, at a surface C atom", "note": "Its radical was aimed by rule.", "r²SCAN+rVV10": 1.1, "CCSD(T) on a cluster": 1.45, "HSE06-D3(BJ)": 1.32, "rev-vdW-DF2": 1.02, "RPBE": 1.15, "ωB97M-V": 1.49}], "agreement": {"margin": 0.03, "all methods but RPBE and CCSD(T) on a cluster": {"on_each_member's_sign": {"agree": 2, "disagree": 0}, "on_each_pair's_order": {"agree": 1, "disagree": 0}}, "all methods": {"on_each_member's_sign": {"agree": 2, "disagree": 0}, "on_each_pair's_order": {"agree": 1, "disagree": 0}}, "HSE06-D3(BJ) against r²SCAN+rVV10": {"on_each_member's_sign": {"agree": 2, "disagree": 0}, "on_each_pair's_order": {"agree": 1, "disagree": 0}, "mean_difference": 0.19, "mean_absolute_difference_as_percent_of_the_mean_size": 21.6, "mean_absolute_difference_in_changes_between_members_as_percent_of_their_mean_size": 13.6}, "rev-vdW-DF2 against r²SCAN+rVV10": {"on_each_member's_sign": {"agree": 2, "disagree": 0}, "on_each_pair's_order": {"agree": 1, "disagree": 0}, "mean_difference": -0.1, "mean_absolute_difference_as_percent_of_the_mean_size": 11.4, "mean_absolute_difference_in_changes_between_members_as_percent_of_their_mean_size": 9.1}, "RPBE against r²SCAN+rVV10": {"on_each_member's_sign": {"agree": 2, "disagree": 0}, "on_each_pair's_order": {"agree": 1, "disagree": 0}, "mean_difference": 0.035, "mean_absolute_difference_as_percent_of_the_mean_size": 4.0, "mean_absolute_difference_in_changes_between_members_as_percent_of_their_mean_size": 6.8}}}, {"quantity": "the adsorption energy, in eV", "methods_and_checks": [{"for": ["3C-SiC, at a surface Si atom"], "about": "Plane-wave PAW DFT on slabs in the DFT code, with no zero-point terms. A learned potential proposed the structures, r²SCAN+rVV10 converged them, and any other method is a single point on those. This sort of step missed our check against measurements. Against 3 measured activation energies for an H atom to take hydrogen from silicon or diamond, with zero-point terms added and the lowest of our mechanisms for each, r²SCAN+rVV10 was off by 0.15 eV on average (131% of their mean size), and too low in each. Most of that error is diamond's, as silicon has almost no barrier. RPBE has no dispersion term, so can put a state that dispersion binds, as it does a large adsorbed molecule, far too high. The methods' agreement is therefore also counted without it."}, {"for": ["diamond, at a surface C atom"], "about": "Plane-wave PAW DFT on slabs in the DFT code, with no zero-point terms. A learned potential proposed the structures, r²SCAN+rVV10 converged them, and any other method is a single point on those. This sort of step missed our check against measurements. Against 3 measured activation energies for an H atom to take hydrogen from silicon or diamond, with zero-point terms added and the lowest of our mechanisms for each, r²SCAN+rVV10 was off by 0.15 eV on average (131% of their mean size), and too low in each. Most of that error is diamond's, as silicon has almost no barrier. RPBE has no dispersion term, so can put a state that dispersion binds, as it does a large adsorbed molecule, far too high. The methods' agreement is therefore also counted without it. A value “on a cluster” is a hybrid's on the slab, corrected to the named method on a cluster that is cut from it, and so isn't independent of that hybrid's."}], "members": [{"member": "3C-SiC, at a surface Si atom", "note": "Its own record lists a doubt. Its radical was aimed by rule. In its adsorbed state the surface is already a radical, so the gas has begun to react.", "r²SCAN+rVV10": -0.68, "HSE06-D3(BJ)": -0.58, "rev-vdW-DF2": -0.73, "RPBE": -0.51}, {"member": "diamond, at a surface C atom", "note": "Its radical was aimed by rule.", "r²SCAN+rVV10": -0.03, "CCSD(T) on a cluster": -0.01, "HSE06-D3(BJ)": 0.0, "rev-vdW-DF2": -0.03, "RPBE": 0.04, "ωB97M-V": 0.04}], "agreement": {"margin": 0.03, "all methods but RPBE and CCSD(T) on a cluster": {"on_each_member's_sign": {"agree": 1, "disagree": 0, "too_close_to_tell": 1}, "on_each_pair's_order": {"agree": 1, "disagree": 0}}, "all methods": {"on_each_member's_sign": {"agree": 1, "disagree": 0, "too_close_to_tell": 1}, "on_each_pair's_order": {"agree": 1, "disagree": 0}}, "HSE06-D3(BJ) against r²SCAN+rVV10": {"on_each_member's_sign": {"agree": 1, "disagree": 0, "too_close_to_tell": 1}, "on_each_pair's_order": {"agree": 1, "disagree": 0}, "mean_difference": 0.065, "mean_absolute_difference_as_percent_of_the_mean_size": 18.3, "mean_absolute_difference_in_changes_between_members_as_percent_of_their_mean_size": 10.8}, "rev-vdW-DF2 against r²SCAN+rVV10": {"on_each_member's_sign": {"agree": 1, "disagree": 0, "too_close_to_tell": 1}, "on_each_pair's_order": {"agree": 1, "disagree": 0}, "mean_difference": -0.025, "mean_absolute_difference_as_percent_of_the_mean_size": 7.0, "mean_absolute_difference_in_changes_between_members_as_percent_of_their_mean_size": 7.7}, "RPBE against r²SCAN+rVV10": {"on_each_member's_sign": {"agree": 1, "disagree": 0, "too_close_to_tell": 1}, "on_each_pair's_order": {"agree": 1, "disagree": 0}, "mean_difference": 0.12, "mean_absolute_difference_as_percent_of_the_mean_size": 33.8, "mean_absolute_difference_in_changes_between_members_as_percent_of_their_mean_size": 15.4}}}, {"quantity": "the reaction energy, in eV", "methods_and_checks": [{"for": ["3C-SiC, at a surface Si atom"], "about": "Plane-wave PAW DFT on slabs in the DFT code, with no zero-point terms. A learned potential proposed the structures, r²SCAN+rVV10 converged them, and any other method is a single point on those. This sort of step missed our check against measurements. Against 3 measured activation energies for an H atom to take hydrogen from silicon or diamond, with zero-point terms added and the lowest of our mechanisms for each, r²SCAN+rVV10 was off by 0.15 eV on average (131% of their mean size), and too low in each. Most of that error is diamond's, as silicon has almost no barrier. RPBE has no dispersion term, so can put a state that dispersion binds, as it does a large adsorbed molecule, far too high. The methods' agreement is therefore also counted without it."}, {"for": ["diamond, at a surface C atom"], "about": "Plane-wave PAW DFT on slabs in the DFT code, with no zero-point terms. A learned potential proposed the structures, r²SCAN+rVV10 converged them, and any other method is a single point on those. This sort of step missed our check against measurements. Against 3 measured activation energies for an H atom to take hydrogen from silicon or diamond, with zero-point terms added and the lowest of our mechanisms for each, r²SCAN+rVV10 was off by 0.15 eV on average (131% of their mean size), and too low in each. Most of that error is diamond's, as silicon has almost no barrier. RPBE has no dispersion term, so can put a state that dispersion binds, as it does a large adsorbed molecule, far too high. The methods' agreement is therefore also counted without it. A value “on a cluster” is a hybrid's on the slab, corrected to the named method on a cluster that is cut from it, and so isn't independent of that hybrid's."}], "members": [{"member": "3C-SiC, at a surface Si atom", "note": "Its own record lists a doubt. Its radical was aimed by rule.", "r²SCAN+rVV10": -1.27, "HSE06-D3(BJ)": -1.07, "rev-vdW-DF2": -1.37, "RPBE": -1.66}, {"member": "diamond, at a surface C atom", "note": "Its radical was aimed by rule.", "r²SCAN+rVV10": -0.91, "CCSD(T) on a cluster": -0.65, "HSE06-D3(BJ)": -0.72, "rev-vdW-DF2": -0.85, "RPBE": -1.35, "ωB97M-V": -0.64}], "agreement": {"margin": 0.03, "all methods but RPBE and CCSD(T) on a cluster": {"on_each_member's_sign": {"agree": 2, "disagree": 0}, "on_each_pair's_order": {"agree": 1, "disagree": 0}}, "all methods": {"on_each_member's_sign": {"agree": 2, "disagree": 0}, "on_each_pair's_order": {"agree": 1, "disagree": 0}}, "HSE06-D3(BJ) against r²SCAN+rVV10": {"on_each_member's_sign": {"agree": 2, "disagree": 0}, "on_each_pair's_order": {"agree": 1, "disagree": 0}, "mean_difference": 0.195, "mean_absolute_difference_as_percent_of_the_mean_size": 17.9, "mean_absolute_difference_in_changes_between_members_as_percent_of_their_mean_size": 2.8}, "rev-vdW-DF2 against r²SCAN+rVV10": {"on_each_member's_sign": {"agree": 2, "disagree": 0}, "on_each_pair's_order": {"agree": 1, "disagree": 0}, "mean_difference": -0.02, "mean_absolute_difference_as_percent_of_the_mean_size": 7.3, "mean_absolute_difference_in_changes_between_members_as_percent_of_their_mean_size": 44.4}, "RPBE against r²SCAN+rVV10": {"on_each_member's_sign": {"agree": 2, "disagree": 0}, "on_each_pair's_order": {"agree": 1, "disagree": 0}, "mean_difference": -0.415, "mean_absolute_difference_as_percent_of_the_mean_size": 38.1, "mean_absolute_difference_in_changes_between_members_as_percent_of_their_mean_size": 13.9}}}]}